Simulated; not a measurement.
{"formula": "NiSeO2", "space_group": "P1", "property": "relaxed structure and formation energy", "method": {"name": "r²SCAN+U (U = 2.4 eV on Ni)", "program": "dft", "known_error": "On oxides and halides with a U in our tests, it missed measured formation enthalpies by 0.03 eV per atom and volumes by 1% on average. Its competing phases and elements may have used any of our builds. Put on one zero, their energies agreed within 0.13 meV per atom in nine of ten, but about one magnetic run in fifty ended in another state."}, "notes": ["The hull is built from a list of measured and predicted phases of these elements, in the same method. Most of those were relaxed by a learned potential and then loosely by DFT, which in a few left the potential's cell as it was.", "The energies of the metals with a U, and of O₂, F₂ and Cl₂, each have a shift that is fitted to measured formation enthalpies.", "A label such as Ni1 counts that element's sites, in the structure's order.", "The formation energy is relative to Ni's fitted energy, trigonal Se and O₂'s fitted energy.", "Our list of phases has no other structure of this formula, so none was compared.", "Its gap is called direct or indirect in the zone of the magnetic cell, which is twice as large as the crystal's primitive cell and folds its bands.", "In our tests on oxides of divalent Mn or Ni, the gap in r²SCAN with a U was mostly too narrow, by up to 1.8 eV.", "r²SCAN+U can choose the wrong magnetic order, or give one to a crystal that really has none."], "caution": "Some of these results are doubtful; see the notes after them.", "structure": {"cell": {"a": 3.483, "b": 5.271, "c": 6.291, "alpha": 88.37, "beta": 87.6, "gamma": 89.68}, "sites": [["Ni", "1a", 0, 0, 0], ["Ni", "1a", 0.2016, 0.5157, 0.1744], ["Se", "1a", -0.0317, 0.4747, 0.6913], ["Se", "1a", 0.5006, 1.0084, 0.2806], ["O", "1a", 0.1734, 0.6625, 0.8864], ["O", "1a", 0.1855, 0.195, 0.7503], ["O", "1a", 0.241, 0.5742, 0.4741], ["O", "1a", 0.7019, 0.309, 0.1421]], "relaxed_in": "r²SCAN+U (U = 2.4 eV on Ni)", "before_relaxation": {"source": "a calculated one from the Alexandria database", "space_group": "P1", "cell": {"a": 3.51, "b": 5.132, "c": 6.456, "alpha": 89.22, "beta": 85.98, "gamma": 88.18}, "sites": [["Ni", "1a", 0, 0, 0], ["Ni", "1a", 0.2342, 0.5204, 0.1912], ["Se", "1a", 0.0187, 0.4746, 0.7041], ["Se", "1a", 0.5785, 0.9876, 0.313], ["O", "1a", 0.2133, 0.6641, 0.903], ["O", "1a", 0.238, 0.182, 0.7638], ["O", "1a", 0.3094, 0.5646, 0.4889], ["O", "1a", 0.7533, 0.2944, 0.1586]]}}, "values": {"formation_energy_eV_per_atom": -0.669, "energy_above_hull_meV_per_atom": 320, "band_gap_eV": 1.37, "gap_is_direct": false, "least_direct_gap_eV": 1.56, "density_g_per_cm3": 4.88, "volume_Å3_per_atom": 14.42, "magnetic_order": "antiferromagnetic", "kind_of_order_is_decided_in_this_method": true, "net_moment_μB_per_formula_unit": 0.0, "dimensions_of_bonding": 3, "is_polar": true, "nearest_neighbours_Å": {"Se–O": 1.69, "Ni–O": 1.93}, "neighbours": {"Ni1": "3 O (1 at 1.94, 1 at 2.02 and 1 at 2.13 Å) and 2 Se at 2.43 and 2.53 Å [1 more Se at 3.13 Å]", "Ni2": "4 O at 1.93 to 2.08 Å [NiO₄, with angles of 92 to 147°]", "Se1": "3 O (1 at 1.69, 1 at 1.70 and 1 at 1.77 Å) [SeO₃ trigonal pyramid]", "Se2": "1 O at 1.91 Å and 2 Ni at 2.43 and 2.53 Å", "O1": "1 Se at 1.77 Å and 2 Ni at 1.96 and 2.02 Å", "O2 and O3": "1 Se at 1.69 to 1.70 Å and 1 Ni at 1.93 to 1.94 Å (Se–O–Ni 119 to 132°)", "O4": "1 Se at 1.91 Å and 3 Ni (1 at 2.06, 1 at 2.08 and 1 at 2.13 Å)"}, "shortest_distances_of_other_pairs_Å": {"Ni–Ni": 2.85}, "lowest_mixture_of_other_formulas": [{"formula": "NiSeO3", "space_group": "C2/c", "share_of_atoms": 0.625, "formation_energy_eV_per_atom": -1.089, "structure_is_from": "the Materials Project"}, {"formula": "NiO", "space_group": "Fm-3m", "share_of_atoms": 0.25, "formation_energy_eV_per_atom": -1.234, "structure_is_from": "the Materials Project"}, {"formula": "Se", "share_of_atoms": 0.125}], "energy_above_that_mixture_meV_per_atom": 320}, "notes_on_the_results": {"notes": ["DFT reaches this structure both by itself and after a learned potential has taken the relaxation's first steps. No distortion of lower symmetry was looked for, except any that an order of spins or orbitals brings, so the crystal may be unstable against one.", "Through its 3 O, Ni1 shares corners with 3 Ni (Ni–O–Ni 92 to 148°) and 3 Se. Through its 4 O, Ni2 shares corners with 5 Ni (Ni–O–Ni 92 to 148°) and 4 Se. Through its 3 O, Se1 shares corners with 4 Ni. Through its 1 O, Se2 shares corners with 3 Ni.", "Occupations of the d shells' natural orbitals, out of 1 for each spin, with U = 2.4 eV on Ni: Ni1, majority 1.00 × 2, 0.99 × 3 and minority 0.99 × 2, 0.98, 0.25, 0.18; Ni2, majority 1.00 × 2, 0.99 × 2, 0.98 and minority 1.00, 0.99 × 2, 0.18, 0.13.", "The electrons with a U may settle in several states, and this is the lowest that a search found in this cell."]}, "run_times": {"relaxation_and_ground_state": ["The learned potential PET-OMat, first guess at the structure, which DFT may not use (8 atoms): 15 s on 4 vCPUs (AMD EPYC).", "r²SCAN+U single point, 30 runs: from 9 s (8 atoms, 48 k-points, spin-polarised, light settings) to 85 s (8 atoms, 84 k-points, spin-polarised) on 4 vCPUs, summing to 13 min.", "r²SCAN+U single point, 4 runs (spin-polarised): from 13 s (8 atoms, 384 k-points) to 35 s (16 atoms, 192 k-points) on 16 vCPUs (AMD EPYC), summing to 1.8 min.", "r²SCAN+U search for the lowest filling of the orbitals, 3 runs (spin-polarised, light settings): from 20 s (16 atoms, 12 k-points) to 2.2 min (8 atoms, 24 k-points) on 4 vCPUs, summing to 3.1 min.", "r²SCAN+U relaxation, 5 runs (spin-polarised): from 19 s (8 atoms, 84 k-points, 8 steps) to 36 s (16 atoms, 48 k-points, 8 steps) on 16 vCPUs, summing to 2.4 min.", "r²SCAN+U single point with band energies, 2 runs (16 atoms, 192 k-points, spin-polarised): 28 s (bands at 38 k-points) and 32 s (bands at 155 k-points) on 16 vCPUs (AMD EPYC).", "Together these used 2.5 vCPU-hours."]}}